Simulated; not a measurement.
{"material": "amorphous Si₅₄La₃₉Mg₇ oxide", "family": "silicate glasses and oxynitrides", "design": {"base": "Si", "second": "Mg", "second_percent": 7, "third": "La", "third_percent": 39, "fourth": null, "fourth_percent": 0, "nitrogen": 0}, "nominal_atomic_percent": {"La": 14.26, "Mg": 2.56, "O": 63.44, "Si": 19.74}, "method": "One cell of this glass, which learned potentials quenched from the melt and DFT then relaxed. One cell's values scatter about the glass's. Springs kept the hot anions from pairing. So fast a quench leaves more disorder than a real glass has, and the composition may really crystallise or unmix. VASP then calculated the cells in r²SCAN+rVV10 at one k-point, without spin. A cell counts as relaxed if no force is over 0.15 eV/Å. A learned potential proposes how the ions follow a strain or a field, and directions in which it slides are pinned. That can leave one cell's modulus a fifth too high. The moduli are Voigt's averages, an upper bound. Neighbours are counted within 1.32 times the cation's usual distance to its three nearest anions, and their means are over the cations. The mean bond length averages each kind of bond's median. The formation energy is from the elements' crystals and molecules, whose runs had their own cutoff and k-meshes, with no correction. The electrons' responses are plain r²SCAN's. The spectrum is of independent electrons on a finer mesh, with the empty bands raised by HSE06's shift. Tauc's line is fitted where α is 30,000 to 200,000 per cm, and no gap is given where it ends well below the cells' lowest transitions. The index is at 633 nm, from ε∞ in a finite field, with that spectrum's dispersion.", "check_against_measurements": {"summary": "Against measurements on dense films and bulk glasses of oxides and oxynitrides, this method's mean error, and its root-mean-square error in a change, were: density 1% low and 5% (45 cases); Young's modulus 18% low and 21% (29 cases); index 1% high and 3% (34 cases); dielectric constant κ 3% low and 37% (76 cases); Tauc gap 13% low and 23% (31 cases, and 1 with no value). Over amorphous materials of all sorts, they were 1% high and 2% for 50 bond lengths, and 1% high and 13% for 53 coordination numbers. No formation energy or thermal conductivity was compared.", "properties": {"density": {"bar": "met", "least_change_taken_as_resolved": "12%"}, "Young's modulus": {"bar": "missed, with an error in a change of 21% (23% among films), against a bar of 11% and 64% for predicting no change", "least_change_taken_as_resolved": "26%"}, "refractive index": {"bar": "missed, with an error in a change of 4.1% among films, against a bar of 3.5% and 19% for predicting no change", "least_change_taken_as_resolved": "7%"}, "dielectric constant κ": {"bar": "missed, with an error in a change of 37% (45% among films), against a bar of 15% and 90% for predicting no change", "least_change_taken_as_resolved": "45%"}, "Tauc gap": {"bar": "missed, with an error in a change of 23%, against a bar of 9% and 39% for predicting no change", "least_change_taken_as_resolved": "26%"}, "mean bond length": {"bar": "missed, with an error in a change of 2.7% among films, against a bar of 2% and 22% for predicting no change", "least_change_taken_as_resolved": "4%"}, "mean coordination number": {"bar": "missed, with an error in a change of 13% (15% among films), against a bar of 10% and 69% for predicting no change", "least_change_taken_as_resolved": "17%"}}}, "known_limit": "In the comparison with measurements, five of nine films with much La or Zr had a calculated κ of 1.6 to 1.8 times the measured one, though two of LaLuO₃ had a third too little. So a rise in κ that comes from adding either may not be real.", "atoms_in_the_cell": {"La": 14, "Mg": 2, "O": 63, "Si": 20}, "density_g_per_cm3": 4.197, "youngs_modulus_gpa": 65.418, "mean_coordination": 5.389, "mean_bond_length_angstrom": 2.118, "formation_energy_ev_per_atom": -3.321, "bulk_modulus_gpa": 62.544, "shear_modulus_gpa": 24.673, "failures": [], "structure_from_the_learned_potential": {"cubic_cell_side_angstrom": 11.28, "positions_angstrom": {"La": [[3.401, 2.033, 6.368], [11.087, 4.457, 2.322], [8.396, 9.456, 10.927], [6.24, 8.11, 2.941], [4.221, 9.854, 0.533], [0.835, 0.965, 0.998], [10.962, 3.762, 6.712], [1.642, 5.871, 8.924], [6.444, 6.633, 10.986], [2.263, 9.839, 8.125], [6.827, 3.342, 6.422], [9.005, 0.947, 8.851], [3.362, 3.546, 0.424], [2.489, 9.569, 4.12]], "Mg": [[2.488, 2.928, 3.633], [7.449, 6.78, 7.836]], "O": [[1.089, 7.987, 4.904], [7.792, 2.164, 11.165], [3.372, 1.09, 3.973], [5.758, 7.731, 6.68], [10.347, 0.722, 4.623], [1.725, 2.354, 10.464], [8.243, 5.451, 6.387], [10.362, 5.906, 0.033], [3.861, 6.961, 5.108], [9.556, 9.851, 8.847], [8.711, 6.832, 9.414], [1.719, 3.404, 7.944], [6.399, 9.042, 0.863], [7.61, 2.871, 8.688], [1.577, 10.274, 11.108], [7.123, 3.229, 3.39], [5.401, 5.137, 4.183], [1.539, 3.033, 1.963], [10.821, 6.693, 2.411], [3.607, 0.773, 1.302], [1.388, 8.061, 9.812], [5.385, 2.068, 5.592], [9.109, 10.799, 6.554], [9.825, 7.099, 5.057], [8.527, 7.509, 1.113], [1.009, 0.095, 3.182], [5.731, 3.696, 10.347], [6.229, 10.245, 7.328], [10.803, 8.536, 0.42], [4.388, 10.002, 9.296], [3.632, 9.289, 6.265], [6.801, 9.328, 4.775], [8.273, 1.098, 2.222], [0.403, 6.097, 6.733], [1.073, 2.322, 4.934], [10.493, 4.777, 8.959], [10.148, 2.629, 1.185], [2.424, 0.891, 8.353], [7.841, 5.767, 3.763], [2.027, 8.147, 1.217], [9.626, 0.349, 0.057], [6.594, 8.475, 9.351], [7.734, 1.015, 4.716], [10.008, 4.5, 4.577], [3.218, 7.23, 7.749], [5.822, 0.859, 2.819], [9.098, 2.079, 6.589], [8.144, 8.477, 6.936], [3.324, 6.186, 2.75], [2.904, 4.422, 4.771], [6.917, 11.004, 9.742], [4.825, 3.511, 7.74], [1.446, 11.119, 5.781], [4.323, 9.219, 2.747], [11.15, 1.715, 8.609], [3.66, 4.946, 9.684], [2.051, 5.569, 0.556], [10.832, 8.637, 6.905], [4.285, 7.188, 0.498], [6.31, 5.355, 1.716], [8.228, 4.64, 10.584], [6.116, 5.621, 8.703], [4.26, 2.995, 2.493]], "Si": [[1.098, 8.741, 11.241], [5.014, 4.483, 8.978], [1.432, 2.076, 8.891], [11.244, 7.389, 5.84], [8.987, 5.715, 4.96], [9.496, 5.533, 9.945], [3.807, 5.602, 4.212], [6.635, 4.788, 3.157], [9.468, 9.375, 7.324], [8.968, 1.599, 0.864], [4.283, 1.376, 2.673], [4.086, 7.745, 6.518], [2.925, 6.734, 1.245], [7.171, 1.577, 3.305], [9.088, 0.822, 5.57], [10.102, 7.168, 1.095], [0.705, 0.742, 4.656], [5.977, 9.942, 8.943], [6.692, 9.064, 6.32], [7.325, 3.354, 10.178]]}}, "structure_relaxed_by_dft": {"cubic_cell_side_angstrom": 11.213, "positions_angstrom": {"La": [[3.415, 1.975, 6.314], [11.009, 4.449, 2.306], [8.332, 9.393, 10.858], [6.238, 8.058, 2.883], [4.195, 9.825, 0.476], [0.832, 0.989, 0.981], [10.911, 3.734, 6.678], [1.645, 5.84, 8.882], [6.351, 6.571, 10.846], [2.174, 9.779, 8.023], [6.804, 3.353, 6.426], [8.992, 0.933, 8.829], [3.378, 3.563, 0.474], [2.483, 9.507, 4.051]], "Mg": [[2.476, 2.92, 3.646], [7.401, 6.736, 7.763]], "O": [[1.119, 7.899, 4.839], [7.675, 2.135, 0.019], [3.336, 1.027, 3.972], [5.74, 7.695, 6.604], [10.258, 0.766, 4.587], [1.796, 2.364, 10.419], [8.165, 5.423, 6.317], [10.293, 5.888, 0.054], [3.842, 6.977, 5.023], [9.563, 9.77, 8.825], [8.639, 6.778, 9.355], [1.745, 3.381, 7.889], [6.33, 8.997, 0.799], [7.578, 2.812, 8.705], [1.537, 10.243, 11.02], [7.111, 3.214, 3.337], [5.375, 5.155, 4.13], [1.54, 3.037, 1.979], [10.708, 6.678, 2.443], [3.572, 0.787, 1.301], [1.324, 8.021, 9.742], [5.353, 2.24, 5.391], [9.093, 10.749, 6.554], [9.761, 7.084, 5.028], [8.419, 7.459, 1.115], [0.983, 0.092, 3.157], [5.693, 3.681, 10.336], [6.214, 10.211, 7.236], [10.694, 8.511, 0.439], [4.351, 9.945, 9.197], [3.619, 9.279, 6.205], [6.829, 9.273, 4.701], [8.255, 1.039, 2.316], [0.395, 6.047, 6.694], [1.09, 2.294, 4.956], [10.442, 4.724, 8.927], [10.074, 2.608, 1.198], [2.45, 0.868, 8.305], [7.806, 5.745, 3.688], [1.977, 8.121, 1.216], [9.549, 0.325, 0.091], [6.547, 8.407, 9.233], [7.635, 1.009, 4.782], [9.961, 4.477, 4.549], [3.196, 7.205, 7.68], [5.791, 0.821, 2.807], [9.052, 2.096, 6.591], [8.132, 8.424, 6.894], [3.273, 6.112, 2.693], [2.887, 4.42, 4.78], [6.885, 10.943, 9.658], [4.81, 3.303, 7.774], [1.378, 11.006, 5.774], [4.302, 9.15, 2.689], [11.129, 1.674, 8.621], [3.661, 4.921, 9.616], [2.004, 5.555, 0.49], [10.83, 8.597, 6.863], [4.226, 7.155, 0.445], [6.242, 5.307, 1.653], [8.181, 4.6, 10.566], [6.093, 5.495, 8.547], [4.247, 2.978, 2.54]], "Si": [[1.049, 8.714, 11.169], [4.992, 4.381, 8.925], [1.479, 2.062, 8.854], [11.199, 7.34, 5.79], [8.933, 5.698, 4.902], [9.436, 5.489, 9.902], [3.777, 5.588, 4.175], [6.589, 4.756, 3.101], [9.453, 9.314, 7.296], [8.894, 1.556, 0.936], [4.258, 1.351, 2.686], [4.069, 7.731, 6.452], [2.872, 6.711, 1.208], [7.11, 1.558, 3.349], [9.026, 0.836, 5.572], [10.001, 7.14, 1.116], [0.682, 0.727, 4.641], [5.94, 9.887, 8.848], [6.694, 9.018, 6.246], [7.281, 3.302, 10.193]]}}, "run_times": ["melt and quench on the learned potential PET-MAD-S 1.6 (with VASP's single points, to correct its pressure), 6 runs (96 to 101 atoms): 6,259 to 8,289 s each on 4 vCPUs (AMD EPYC, Intel Xeon).", "r²SCAN+rVV10 relaxation in VASP, 6 runs (96 to 101 atoms): 427 to 1,043 s each on 16 vCPUs (AMD EPYC, Intel Xeon).", "r²SCAN response to a field in VASP, 4 runs (96 to 101 atoms): 1,144 to 2,321 s each on 16 vCPUs (AMD EPYC, Intel Xeon).", "r²SCAN+rVV10 force constants in VASP, 4 runs (96 to 101 atoms): 890 to 1,282 s each on 16 vCPUs (AMD EPYC, Intel Xeon).", "r²SCAN+rVV10 elastic constants in VASP, 6 runs (96 to 101 atoms): 1,440 to 2,988 s each on 16 vCPUs (AMD EPYC).", "HSE06 levels in VASP, 4 runs (96 to 101 atoms): 185 to 364 s each on 16 vCPUs (AMD EPYC, Intel Xeon).", "r²SCAN optical spectrum in VASP, 4 runs (96 to 101 atoms): 868 to 1,349 s each on 16 vCPUs (AMD EPYC, Intel Xeon)."]}